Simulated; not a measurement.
{"material": "amorphous SiO₂/largely crystalline HfO₂ with an oxide layer of 75% Nb and 25% Ta", "family": "dipole layers between amorphous silica and largely crystalline hafnia", "design": {"dopant": "Ta", "codopant": "Nb", "share": 75}, "added_cations_1e14_per_cm2": {"Nb": 5.44, "Ta": 1.81}, "method": "Learned potentials made this structure. NEP89 quenched the two films, and PET-MAD relaxed them, and then, with every mass set to 25 u, melted the middle of the stack at 5000 K, held it at 3200 K for 4.5 ps, cooled it to 1400 K in 9 ps and then to 100 K, and relaxed it. r²SCAN at 500 eV (PAW, Γ point, dipole correction) then relaxed it for up to 12 steps, towards 0.12 eV/Å. Atoms tagged 0 stayed where the potentials put them, and those tagged 2 moved as one body. The undoped stacks' and crystalline oxides' values were calculated beforehand in the DFT code, with the same PAW files. A threshold shift is the vacuum step of a blank, which is the same stack with a layer of HfO₂, less this stack's.", "check_against_measurements": "This method missed its check: for six elements, differences between mean shifts were 0.32 V off, where 0.25 was allowed and predicting no change gives 0.44. That supports a large change's direction, and not its size. The other quantities are unchecked. No measured shift was compared for Nb.", "limits": "There is no silicon channel, gate metal or fixed charge, and the layer was put at the interface by hand. The potentials have no explicit long-range electrostatics. PET-MAD's energies favour large dipoles more than r²SCAN's do, so it probably exaggerates differences between layers. The slab's free faces can set its gap. The melt's height is fixed by an assumed volume for each oxide, which the added thickness mostly repeats.", "note": "This is one small glass. Its step scatters from glass to glass by 0.6 to 1.2 V, depending on the layer, so only the mean of many is a prediction. A state's shares are as the DFT code divides it among the atoms, and another division would give other shares.", "zero_of_the_shifts": "The blank only adds HfO₂ to HfO₂, which should shift nothing, yet its vacuum step lies 0.26 ± 0.05 V from that of the stack with no layer, for an unknown cause. So the zero of these shifts is unsure by about that much, and those from the blank were mostly more negative than the measured ones.", "threshold_shift_of_all_cells_V": {"mean": -0.292, "standard_error": 0.065, "cells": 128, "mean_from_the_stack_with_no_layer": -0.027}, "r2SCAN": {"vacuum_step_hafnia_less_silica_eV": -1.313, "slab_gap_eV": 2.944, "highest_filled_state_shares": {"O": 0.95, "Si": 0.0, "Hf": 0.05, "Nb": 0.0, "Ta": 0.0}, "lowest_empty_state_shares": {"O": 0.32, "Si": 0.01, "Hf": 0.06, "Nb": 0.6, "Ta": 0.01}, "threshold_shift_V": -0.28, "largest_force_left_eV_per_angstrom": 0.102, "dopants": {"Nb": {"effective_coordination_number": 4.47, "oxygen_bond_angstrom": 1.908, "share_of_its_oxygens_on_Si": 0.36, "share_of_its_oxygens_on_Hf": 0.54}, "Ta": {"effective_coordination_number": 4.97, "oxygen_bond_angstrom": 1.934, "share_of_its_oxygens_on_Si": 0.09, "share_of_its_oxygens_on_Hf": 0.82}}, "Si_O_Si_bridges": 42, "oxygens_on_one_Si": 12, "O_O_bonds": 0}, "structure_from_the_learned_potentials": {"cell_angstrom": [10.5, 10.5, 30.0], "elements": "O O O Si O Si O Si O O O Si Si O Si O Si O O Si O O O Si Si O O O Si Si O Si O Si O Si O Si O Si O O Si O Si O O O O Si O O O O O O O O O O Si O Si O Si O O O O O Si O O O O O Hf O Hf Hf Hf Hf O O O O Hf O O Hf O O Hf O O Hf O O Hf O O O Hf O O O O Hf O Hf Hf O O O Hf O Hf O Hf O Hf O O Hf O O O O O O O O O O Hf Hf O Hf O Hf O O Hf O O O Nb O O Nb Ta O Nb O O O O Nb Nb O O O O Nb O Ta O O O O O O", "tags": "0001011001011100000101101101110001101010100110110100101011000011010100011111211122112121222222122211211121212212221112121112222121121121221221121111111111111111111111111111", "positions_angstrom": [[5.747, 2.725, 7.791], [1.735, 3.892, 5.822], [0.318, 4.396, 7.969], [6.249, 3.097, 9.302], [6.294, 5.914, 7.651], [1.397, 3.981, 12.187], [1.444, 3.916, 10.552], [0.259, 4.372, 6.341], [9.318, 0.576, 5.56], [6.084, 2.725, 12.664], [5.131, 6.697, 5.555], [9.697, 8.144, 11.21], [0.687, 4.905, 9.451], [7.294, 1.683, 15.113], [8.843, 1.992, 6.221], [10.344, 5.91, 5.938], [7.461, 5.685, 8.753], [9.013, 8.357, 6.2], [1.593, 8.544, 7.924], [5.757, 8.547, 13.309], [6.5, 4.325, 5.6], [5.779, 8.953, 9.76], [9.844, 9.449, 12.137], [5.953, 2.95, 6.202], [1.738, 7.793, 9.363], [9.001, 1.055, 13.156], [3.918, 0.04, 8.787], [9.767, 5.199, 10.205], [9.275, 5.246, 11.761], [4.298, 8.976, 9.112], [9.634, 3.344, 5.731], [9.035, 6.769, 6.402], [1.346, 0.962, 8.593], [8.555, 0.68, 14.707], [2.381, 5.22, 12.687], [6.416, 5.857, 6.022], [0.537, 8.117, 10.348], [2.049, 9.017, 6.442], [6.454, 1.737, 10.077], [10.226, 0.905, 8.624], [6.908, 6.491, 10.024], [4.352, 7.884, 7.894], [3.193, 3.701, 6.55], [1.677, 6.174, 9.231], [6.229, 4.159, 11.92], [0.735, 9.336, 5.584], [3.121, 8.324, 10.046], [8.047, 9.676, 15.152], [9.304, 1.963, 7.79], [6.913, 8.052, 10.494], [8.743, 6.346, 7.975], [9.842, 10.011, 7.897], [7.787, 4.651, 11.976], [4.4, 3.028, 5.637], [8.466, 8.398, 10.189], [3.531, 5.275, 7.031], [5.488, 4.052, 10.463], [1.895, 2.648, 13.014], [7.236, 1.981, 5.886], [2.794, 10.474, 6.549], [9.833, 9.723, 6.297], [7.792, 6.409, 5.447], [9.024, 0.285, 11.66], [7.484, 10.428, 11.42], [3.943, 6.858, 6.657], [9.744, 0.895, 10.261], [7.516, 4.09, 9.07], [9.43, 6.821, 12.134], [2.828, 7.73, 5.844], [3.059, 2.506, 7.672], [2.815, 0.906, 7.902], [6.537, 7.941, 12.045], [2.283, 8.139, 20.862], [1.696, 2.428, 15.936], [9.072, 8.139, 20.701], [9.21, 5.568, 20.794], [0.435, 5.724, 24.123], [5.51, 0.465, 20.61], [0.108, 1.834, 17.317], [9.19, 9.46, 18.887], [2.186, 8.388, 23.018], [7.434, 5.725, 24.123], [2.467, 8.386, 17.102], [0.736, 7.305, 15.523], [7.436, 6.977, 22.539], [2.143, 0.316, 20.443], [9.184, 8.388, 23.021], [5.676, 2.929, 20.777], [7.433, 4.253, 22.735], [5.682, 3.137, 23.025], [0.434, 9.503, 22.735], [9.183, 4.577, 24.55], [7.436, 0.472, 24.129], [7.432, 1.726, 22.547], [2.121, 5.698, 20.26], [0.434, 0.471, 24.129], [5.689, 9.825, 24.55], [2.184, 4.575, 24.552], [5.798, 4.106, 19.069], [3.964, 8.136, 18.981], [7.437, 9.506, 22.732], [2.496, 3.163, 20.865], [3.792, 1.54, 20.39], [9.73, 3.855, 17.078], [5.679, 1.769, 24.501], [0.543, 8.597, 19.2], [2.183, 7.017, 24.49], [9.119, 4.134, 19.265], [5.684, 7.02, 24.492], [3.933, 5.724, 24.121], [3.786, 6.8, 17.157], [3.931, 4.251, 22.733], [9.182, 9.823, 24.553], [9.186, 1.767, 24.501], [0.002, 5.697, 16.766], [5.813, 8.124, 20.738], [5.755, 9.592, 19.141], [2.182, 1.765, 24.503], [7.467, 6.674, 20.462], [5.682, 4.579, 24.547], [0.363, 6.942, 20.421], [9.001, 2.886, 20.875], [7.458, 2.871, 18.881], [2.182, 3.134, 23.028], [0.434, 6.976, 22.537], [3.935, 6.977, 22.537], [2.187, 9.822, 24.548], [5.589, 7.503, 16.901], [9.187, 7.018, 24.495], [5.694, 3.346, 17.016], [1.937, 5.338, 17.402], [0.434, 1.724, 22.546], [7.457, 5.368, 18.878], [5.696, 5.575, 20.67], [9.182, 3.136, 23.026], [4.026, 6.764, 20.475], [3.931, 1.726, 22.545], [5.687, 8.388, 23.018], [9.497, 0.915, 18.624], [3.936, 0.472, 24.128], [3.939, 9.504, 22.734], [3.933, 0.098, 18.757], [7.388, 1.639, 20.478], [0.434, 4.251, 22.735], [10.37, 4.374, 12.619], [0.742, 3.226, 18.888], [2.372, 1.556, 14.551], [7.487, 8.467, 18.198], [9.783, 9.019, 16.935], [0.954, 9.046, 16.128], [5.779, 1.727, 16.198], [4.177, 5.495, 18.68], [7.43, 8.057, 16.161], [8.583, 6.67, 16.161], [4.183, 1.554, 15.088], [4.158, 0.787, 11.479], [6.078, 0.373, 17.397], [5.839, 0.992, 11.83], [2.358, 4.118, 19.15], [3.743, 5.937, 15.281], [5.341, 5.194, 12.842], [4.198, 7.876, 13.179], [9.794, 1.091, 15.67], [3.864, 6.078, 13.486], [3.845, 2.942, 18.807], [2.34, 9.526, 19.139], [10.187, 6.051, 18.632], [5.703, 10.135, 13.375], [1.382, 0.088, 17.644], [7.625, 10.262, 19.883], [6.393, 7.754, 14.565], [1.677, 10.313, 14.744]]}, "structure_after_r2SCAN": {"cell_angstrom": [10.5, 10.5, 30.0], "elements": "O O O Si O Si O Si O O O Si Si O Si O Si O O Si O O O Si Si O O O Si Si O Si O Si O Si O Si O Si O O Si O Si O O O O Si O O O O O O O O O O Si O Si O Si O O O O O Si O O O O O Hf O Hf Hf Hf Hf O O O O Hf O O Hf O O Hf O O Hf O O Hf O O O Hf O O O O Hf O Hf Hf O O O Hf O Hf O Hf O Hf O O Hf O O O O O O O O O O Hf Hf O Hf O Hf O O Hf O O O Nb O O Nb Ta O Nb O O O O Nb Nb O O O O Nb O Ta O O O O O O", "tags": "0001011001011100000101101101110001101010100110110100101011000011010100011111211122112121222222122211211121212212221112121112222121121121221221121111111111111111111111111111", "positions_angstrom": [[5.747, 2.725, 7.791], [1.735, 3.892, 5.822], [0.318, 4.396, 7.969], [6.22, 3.144, 9.291], [6.294, 5.914, 7.651], [1.475, 4.281, 12.113], [1.477, 4.061, 10.504], [0.259, 4.372, 6.341], [9.318, 0.576, 5.56], [6.118, 2.9, 12.664], [5.131, 6.697, 5.555], [9.711, 8.279, 11.206], [0.673, 4.993, 9.412], [7.687, 2.344, 14.958], [8.843, 1.992, 6.221], [10.344, 5.91, 5.938], [7.461, 5.685, 8.753], [9.013, 8.357, 6.2], [1.593, 8.544, 7.924], [5.924, 8.755, 13.241], [6.5, 4.325, 5.6], [5.83, 9.002, 9.656], [9.804, 9.588, 12.134], [5.953, 2.95, 6.202], [1.751, 7.859, 9.383], [9.123, 1.394, 12.943], [3.918, 0.04, 8.787], [9.762, 5.303, 10.179], [9.3, 5.382, 11.74], [4.32, 8.987, 9.088], [9.634, 3.344, 5.731], [9.035, 6.769, 6.402], [1.346, 0.962, 8.593], [8.75, 1.161, 14.52], [2.377, 5.594, 12.568], [6.416, 5.857, 6.022], [0.59, 8.23, 10.404], [2.049, 9.017, 6.442], [6.389, 1.783, 10.067], [10.226, 0.905, 8.624], [6.952, 6.546, 10.007], [4.352, 7.884, 7.894], [3.193, 3.701, 6.55], [1.648, 6.261, 9.185], [6.256, 4.308, 11.88], [0.735, 9.336, 5.584], [3.162, 8.339, 10.051], [8.054, 10.248, 14.949], [9.304, 1.963, 7.79], [6.964, 8.127, 10.405], [8.743, 6.346, 7.975], [9.842, 10.011, 7.897], [7.823, 4.765, 11.951], [4.4, 3.028, 5.637], [8.513, 8.505, 10.132], [3.531, 5.275, 7.031], [5.492, 4.14, 10.434], [2.123, 3.004, 12.872], [7.236, 1.981, 5.886], [2.794, 10.474, 6.549], [9.833, 9.723, 6.297], [7.792, 6.409, 5.447], [9.031, 0.434, 11.6], [7.49, 10.578, 11.42], [3.943, 6.858, 6.657], [9.763, 0.965, 10.215], [7.516, 4.09, 9.07], [9.422, 6.956, 12.117], [2.828, 7.73, 5.844], [3.059, 2.506, 7.672], [2.815, 0.906, 7.902], [6.58, 8.089, 11.946], [2.446, 8.946, 20.503], [1.952, 2.89, 15.704], [9.248, 8.949, 20.406], [9.317, 6.381, 20.412], [0.576, 6.564, 23.752], [5.628, 1.273, 20.257], [0.254, 2.525, 16.988], [9.319, 10.171, 18.625], [2.327, 9.229, 22.647], [7.574, 6.565, 23.752], [2.514, 9.047, 16.802], [0.78, 8.023, 15.251], [7.576, 7.818, 22.168], [2.263, 1.092, 20.076], [9.325, 9.228, 22.65], [5.824, 3.738, 20.4], [7.573, 5.094, 22.364], [5.822, 3.978, 22.654], [0.574, 10.344, 22.364], [9.323, 5.417, 24.179], [7.576, 1.313, 23.758], [7.573, 2.567, 22.176], [2.263, 6.484, 19.879], [0.575, 1.312, 23.758], [5.829, 10.666, 24.179], [2.325, 5.415, 24.182], [5.955, 4.867, 18.691], [4.09, 8.855, 18.632], [7.578, 10.346, 22.361], [2.641, 3.967, 20.503], [3.89, 2.311, 20.032], [9.88, 4.474, 16.694], [5.82, 2.61, 24.13], [0.676, 9.287, 18.864], [2.323, 7.858, 24.12], [9.241, 4.881, 18.906], [5.825, 7.86, 24.122], [4.074, 6.565, 23.75], [3.898, 7.536, 16.836], [4.071, 5.092, 22.362], [9.323, 10.664, 24.182], [9.326, 2.608, 24.13], [0.142, 6.347, 16.414], [5.892, 8.933, 20.441], [5.863, 10.344, 18.853], [2.322, 2.605, 24.133], [7.592, 7.524, 20.028], [5.822, 5.419, 24.176], [0.488, 7.651, 20.078], [9.134, 3.684, 20.506], [7.604, 3.596, 18.498], [2.323, 3.975, 22.657], [0.574, 7.817, 22.167], [4.075, 7.818, 22.167], [2.327, 10.663, 24.177], [5.688, 8.319, 16.606], [9.327, 7.858, 24.124], [5.862, 4.041, 16.662], [2.072, 6.024, 17.058], [0.574, 2.565, 22.175], [7.599, 6.094, 18.516], [5.857, 6.392, 20.27], [9.323, 3.977, 22.656], [4.16, 7.513, 20.141], [4.072, 2.566, 22.175], [5.828, 9.229, 22.648], [9.65, 1.629, 18.295], [4.077, 1.312, 23.757], [4.079, 10.345, 22.364], [4.053, 0.822, 18.402], [7.509, 2.417, 20.123], [0.575, 5.092, 22.365], [10.44, 4.571, 12.598], [0.921, 3.9, 18.507], [2.677, 1.964, 14.366], [7.603, 8.944, 18.169], [9.702, 9.56, 16.711], [0.952, 9.755, 15.896], [6.077, 2.395, 15.93], [4.314, 6.224, 18.32], [7.623, 8.63, 16.014], [8.717, 7.198, 16.013], [4.494, 2.022, 14.885], [4.127, 0.985, 11.59], [6.33, 1.07, 17.159], [5.834, 1.164, 11.848], [2.5, 4.869, 18.755], [3.911, 6.296, 15.148], [5.373, 5.393, 12.744], [4.345, 8.15, 13.144], [10.115, 1.376, 15.39], [3.932, 6.365, 13.356], [3.954, 3.672, 18.421], [2.481, 10.226, 18.834], [10.376, 6.7, 18.283], [5.783, 10.333, 13.347], [1.448, 0.702, 17.337], [7.738, 11.032, 19.537], [6.742, 8.03, 14.414], [1.934, 10.763, 14.489]]}, "run_times": ["melt and quench of 2 cells with the learned potential PET-MAD, 64 runs (172 atoms): 2,526 to 6,703 s each on 4 vCPUs (AMD EPYC, Intel Xeon).", "r²SCAN relaxation, 128 runs (172 atoms): 105 to 1,336 s each on 16 vCPUs (AMD EPYC, Intel Xeon).", "HSE06 single point, 4 runs (172 atoms): 536 to 884 s each on 16 vCPUs (AMD EPYC)."]}